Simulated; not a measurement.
{"formula": "MnO2", "space_group": "P4_2/mnm", "property": "infrared spectrum", "method": {"name": "r²SCAN+U (U = 1.7 eV on Mn), from the harmonic vibrations at Γ and the Born charges, with those charges from Berry phases, and with the electronic permittivity in HSE06", "program": "dft", "known_error": "In our tests of r²SCAN on 200 measured infrared and Raman lines of 41 crystals, half of the frequencies were within 1.6% and nine in ten within 7%, soft ones worst, but no intensity was compared with a measurement; none of those tests was on a magnet."}, "notes": ["In our tests HSE06's electronic permittivity was 5% below the measured one in MnO, and 7 to 25% below PBEsol+U's in four oxides.", "By symmetry, the optical modes are A1g + B1g + B2g + Eg, seen in Raman spectra alone; A2u + 3Eu, seen in infrared spectra alone; and A2g + 2B1u, seen in neither.", "Only a few kinds of bond are examined in naming a mode's motion, so it may also stretch others.", "The magnetic order has less symmetry than the atoms, and the modes are averaged over its domains, so any splitting that it causes is left out.", "The lines are at their harmonic, transverse frequencies. Stability away from Γ wasn't calculated. Intensities are areas, averaged over directions and for a mole of the formula as it's written. A relative one has the largest as 100, and is null where symmetry forbids the line. Brackets give the direction of the field that is absorbed. Only the main shares of the kinetic energy are given.", "The remaining notes are on the crystal's structure and ground state.", "In our tests on oxides, the gap in r²SCAN with a U missed measured ones by 0.5 eV on average, and was about as often too wide as too narrow.", "r²SCAN+U can choose the wrong magnetic order, or give one to a crystal that really has none."], "values": {"infrared_active_lines": 4, "strongest_line_cm-1": 614, "its_intensity_km_per_mol": 2014, "total_intensity_km_per_mol": 5024, "highest_polar_longitudinal_frequency_cm-1": 832, "lines": [{"frequency_cm-1": 124, "symmetry": "B1g", "relative_intensity": null, "raman_active": true, "kinetic_energy": "O 100%"}, {"frequency_cm-1": 239, "symmetry": "B1u", "relative_intensity": null, "raman_active": false, "kinetic_energy": "Mn 92%"}, {"frequency_cm-1": 346, "symmetry": "Eu (⊥ c)", "relative_intensity": 33, "raman_active": false, "kinetic_energy": "O 76%, Mn 24%"}, {"frequency_cm-1": 382, "symmetry": "Eu (⊥ c)", "relative_intensity": 36, "raman_active": false, "kinetic_energy": "Mn 87%"}, {"frequency_cm-1": 427, "symmetry": "A2g", "relative_intensity": null, "raman_active": false, "kinetic_energy": "O 100%"}, {"frequency_cm-1": 513, "symmetry": "A2u (∥ c)", "relative_intensity": 80, "raman_active": false, "kinetic_energy": "O 63%, Mn 37%", "motion": "stretches Mn–O"}, {"frequency_cm-1": 548, "symmetry": "Eg", "relative_intensity": null, "raman_active": true, "kinetic_energy": "O 100%"}, {"frequency_cm-1": 574, "symmetry": "B1u", "relative_intensity": null, "raman_active": false, "kinetic_energy": "O 92%", "motion": "stretches Mn–O"}, {"frequency_cm-1": 614, "symmetry": "Eu (⊥ c)", "relative_intensity": 100, "raman_active": false, "kinetic_energy": "O 74%, Mn 26%", "motion": "stretches Mn–O"}, {"frequency_cm-1": 705, "symmetry": "A1g", "relative_intensity": null, "raman_active": true, "kinetic_energy": "O 100%", "motion": "stretches Mn–O"}, {"frequency_cm-1": 800, "symmetry": "B2g", "relative_intensity": null, "raman_active": true, "kinetic_energy": "O 100%", "motion": "stretches Mn–O"}]}, "structure": {"cell": {"a": 4.387, "c": 2.879}, "sites": [["Mn", "2a", 0, 0, 0], ["O", "4f", 0.3052, 0.3052, 0]], "relaxed_in": "r²SCAN+U (U = 1.7 eV on Mn)", "starting_structure": "a calculated one from the Materials Project"}, "ground_state": {"method": "r²SCAN+U", "program": "dft", "energy_above_hull_meV_per_atom": 0, "magnetic_order": "antiferromagnetic"}, "notes_on_the_results": {"notes": ["The Born charges, as means over directions and each element's atoms, are 5.42 for Mn and −2.71 for O. A line's dipole needn't follow from the mean Born charges, since their principal values run from 3.85 to 6.62 for Mn and from −4.31 to −0.93 for O.", "The remaining notes are on the crystal's structure and ground state.", "The crystal's relaxation began in space group Pnnm with 6 atoms in the primitive cell, and ended within 0.03 Å of the higher symmetry of space group P4_2/mnm."]}, "run_times": {"this_property": ["r²SCAN+U finite-difference Γ-point phonons with their ground state (6 atoms, 648 k-points, spin-polarised): 43 s on 16 vCPUs (AMD EPYC).", "r²SCAN+U single point with Berry-phase polarisation, 7 runs (6 atoms, 1,053 k-points, spin-polarised): 8 to 33 s each on 16 vCPUs, summing to 2.0 min.", "HSE06 single point (6 atoms, 144 k-points, spin-polarised): 16 s on 16 vCPUs (Intel Xeon).", "HSE06 DFPT permittivity and Born charges with their ground state (6 atoms, 144 k-points, 576-point k-mesh for the field's response in a reduced basis, 1,600-point k-mesh for the sum of the electric susceptibility, 36-point k-mesh for the exact exchange in that response, spin-polarised): 15 min on 16 vCPUs (Intel Xeon).", "Together these used 4.7 vCPU-hours."]}}